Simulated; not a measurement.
{"formula": "BaCaAu4", "space_group": "P6/mmm", "property": "electric field gradients and quadrupole couplings", "method": {"name": "r²SCAN", "program": "dft", "known_error": "These runs use's own PAW data, which differ from the ground state's."}, "notes": ["The gradients are for atoms at rest. Vzz is the tensor's principal value of largest size. A coupling is the size of eQVzz/h, for the isotope's tabulated quadrupole moment Q (Stone, IAEA, INDC(NDS)-0833, 2021).", "Spin–orbit coupling is left out, which can move the gradients at and beside Au. In our tests it moved some heavy elements' by next to nothing, and Bi's in Bi₂Se₃ by over half."], "caution": "Some of these results are doubtful; see the notes after them.", "structure": {"cell": {"a": 4.766, "c": 7.752}, "sites": [["Ba", "1a", 0, 0, 0], ["Ca", "1b", 0, 0, 0.5], ["Au", "4h", "1/3", "2/3", 0.2915]], "relaxed_in": "r²SCAN", "starting_structure": "a calculated one from the Alexandria database"}, "values": {"sites": {"Ba": {"Vzz_1e21_V_per_m2": -3.5, "asymmetry": 0.0, "isotope": "137Ba", "quadrupole_coupling_size_MHz": 20.0, "highest_NQR_line_MHz": 10.0}, "Ca": {"Vzz_1e21_V_per_m2": 1.24, "asymmetry": 0.0, "isotope": "43Ca", "quadrupole_coupling_size_MHz": 1.23, "highest_NQR_line_MHz": 0.263}, "Au": {"Vzz_1e21_V_per_m2": 23.1, "asymmetry": 0.0, "Vzz_axis": "along c", "isotope": "197Au", "quadrupole_coupling_size_MHz": 306, "highest_NQR_line_MHz": 153}}}, "ground_state": {"method": "r²SCAN", "program": "dft", "energy_above_hull_meV_per_atom": 0, "magnetic_order": "none"}, "notes_on_the_results": {"notes": ["By Löwdin's projections in the DFT code, Au's d orbitals hold 9.75 electrons, and dxy + dx²−y² − (dxz + dyz)/2 − dz² is −0.02, with z along the axis of Vzz. These counts move charge from anions to cations, so they compare only between sites with like neighbours, and to about 0.03 electron. A positive imbalance makes Vzz more positive, but uneven p orbitals, which aren't counted, often outweigh it.", "The gradient at Au is less sure than the known error says. Those of linear gold(I) were 11 to 38% too small, and those of square-planar gold(III) up to 1.9 mm/s off, most of all where the measured one is near zero.", "At Ba and Ca, a coarser mesh of k-points may change the gradient by up to a quarter, or by 0.04 × 10²¹ V/m² where it is small."]}, "run_times": {"this_property": ["r²SCAN single point with electric field gradients (6 atoms, 3,179 k-points): 43 s on 4 vCPUs (Intel Xeon).", "r²SCAN single point with electric field gradients on a coarser k-mesh as a check (6 atoms, 1,568 k-points): 24 s on 4 vCPUs (Intel Xeon).", "r²SCAN single point (6 atoms, 847 k-points): 14 s on 4 vCPUs (AMD EPYC).", "Together these used 5.4 vCPU-minutes."]}}